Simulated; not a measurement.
{"formula": "Rb2KCl3", "space_group": "Immm", "property": "refractive index and optical absorption", "method": {"name": "r²SCAN+rVV10 by independent particles, moved to HSE06's gap, without excitons, local fields, phonons or spin–orbit coupling", "program": "dft", "known_error": "In our tests on 54 crystals with direct gaps over 1.2 eV, it missed the refractive index measured below the gap by 3% on average, while Abbe numbers were about a quarter too high, and absorption near the edge was often only half the measured."}, "notes": ["The onsets rest on HSE06's gap, which is too narrow in such halides, and leave out excitons, which lower a real edge and so take back part of that error. In our tests on five, that gap lay from 1.5 eV under the measured edge of absorption to 0.3 above it.", "The remaining notes are on the crystal's structure and ground state.", "The gap of a halide in r²SCAN+rVV10 is typically 25 to 35% too narrow, by our tests."], "values": {"refractive_index_at_long_wavelengths": 1.54, "electronic_permittivity": 2.38, "refractive_index_at_589_nm": 1.56, "birefringence_at_long_wavelengths": 0.0, "birefringence_at_589_nm": 0.0, "abbe_number": 51, "onset_of_direct_absorption_at_1_per_μm_eV": 6.42, "onset_above_band_gap_eV": 0.02, "onset_of_direct_absorption_at_10_per_μm_eV": 7.18, "direct_absorption_at_589_nm_per_μm": 0, "efficiency_of_an_ideal_solar_cell_0.5_μm_thick_by_direct_absorption_percent": 0.0}, "structure": {"cell": {"a": 4.547, "b": 6.458, "c": 13.69}, "sites": [["Rb", "4i", 0, 0, 0.3318], ["K", "2a", 0, 0, 0], ["Cl", "2d", 0.5, 0, 0.5], ["Cl", "4j", 0.5, 0, 0.1585]], "relaxed_in": "r²SCAN+rVV10", "starting_structure": "a calculated one from the Alexandria database"}, "ground_state": {"method": "r²SCAN+rVV10", "program": "dft", "energy_above_hull_meV_per_atom": 8, "magnetic_order": "none"}, "notes_on_the_results": {"notes": ["Every transition is moved up by 0.81 eV, which makes the least direct gap 6.40 eV, as in HSE06. That is also its band gap.", "The transition across r²SCAN+rVV10's least direct gap, at Γ, is allowed: its Kane energy 2|p|²/m is 6.33 eV, as a mean over polarisations (6.0 along a, 6.5 along b and 6.5 along c). That is summed over the 3 transitions within about 0.03 eV of the lowest.", "The polarisations' onsets lie close together: their spread, from where one reaches 1 per μm to where all do, is 0.01 eV.", "Up to 13 eV, the mean ε₂, smoothed by 0.1 eV, has peaks of 3.6 at 9.2 eV and 4.1 at 11.6 eV."]}, "run_times": {"this_property": ["HSE06 single point with band energies, 2 runs (6 atoms, 32 k-points): 7 s (bands at 1 k-point) and 9 s (bands at 3 k-points) on 16 vCPUs (Intel Xeon).", "r²SCAN+rVV10 single point with independent-particle optics (6 atoms, 72 k-points, 63 bands, k·p interpolation between the k-points): 31 s on 4 vCPUs (Intel Xeon).", "r²SCAN+rVV10 single point with independent-particle optics (6 atoms, 72 k-points, 1 k-point for the optics, 22 empty bands): 20 s on 4 vCPUs (Intel Xeon).", "Together these used 7.7 vCPU-minutes."]}}